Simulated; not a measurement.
{"formula": "ZnGa2Se2S2", "space_group": "C2", "property": "infrared spectrum", "method": {"name": "r²SCAN, from the harmonic vibrations at Γ and the Born charges", "program": "dft", "known_error": "In our tests of r²SCAN on 200 measured infrared and Raman lines of 41 crystals, half of the frequencies were within 1.6% and nine in ten within 7%, soft ones worst, but no intensity was compared with a measurement."}, "notes": ["By symmetry, the optical modes are 8A + 10B, seen in both Raman and infrared spectra.", "Only a few kinds of bond are examined in naming a mode's motion, so it may also stretch others.", "The lines are at their harmonic, transverse frequencies. Stability away from Γ wasn't calculated. Intensities are areas, averaged over directions and for a mole of the formula as it's written. A relative one has the largest as 100. Brackets give the direction of the field that is absorbed. Only the main shares of the kinetic energy are given.", "The remaining notes are on the crystal's structure and ground state.", "The gap in r²SCAN is typically 20 to 30% too narrow, by our tests."], "values": {"infrared_active_lines": 18, "strongest_line_cm-1": 318, "its_intensity_km_per_mol": 366, "total_intensity_km_per_mol": 1819, "highest_polar_longitudinal_frequency_cm-1": 367, "lines": [{"frequency_cm-1": 88, "symmetry": "B (⊥ b)", "relative_intensity": 2, "raman_active": true, "kinetic_energy": "Se 41%, Zn 33%, Ga 17%"}, {"frequency_cm-1": 100, "symmetry": "A (∥ b)", "relative_intensity": 0, "raman_active": true, "kinetic_energy": "Zn 44%, Ga 30%, Se 21%"}, {"frequency_cm-1": 101, "symmetry": "B (⊥ b)", "relative_intensity": 3, "raman_active": true, "kinetic_energy": "Zn 32%, Ga 28%, Se 21%"}, {"frequency_cm-1": 114, "symmetry": "B (⊥ b)", "relative_intensity": 1, "raman_active": true, "kinetic_energy": "Ga 53%, Se 34%"}, {"frequency_cm-1": 133, "symmetry": "B (⊥ b)", "relative_intensity": 1, "raman_active": true, "kinetic_energy": "Ga 49%, S 27%, Zn 21%"}, {"frequency_cm-1": 137, "symmetry": "A (∥ b)", "relative_intensity": 13, "raman_active": true, "kinetic_energy": "Se 68%, Ga 30%"}, {"frequency_cm-1": 191, "symmetry": "A (∥ b)", "relative_intensity": 8, "raman_active": true, "kinetic_energy": "S 46%, Ga 26%, Se 22%"}, {"frequency_cm-1": 195, "symmetry": "B (⊥ b)", "relative_intensity": 33, "raman_active": true, "kinetic_energy": "Zn 52%, Se 42%"}, {"frequency_cm-1": 209, "symmetry": "A (∥ b)", "relative_intensity": 15, "raman_active": true, "kinetic_energy": "Se 74%, Zn 16%"}, {"frequency_cm-1": 234, "symmetry": "A (∥ b)", "relative_intensity": 30, "raman_active": true, "kinetic_energy": "Se 69%, Ga 23%"}, {"frequency_cm-1": 241, "symmetry": "B (⊥ b)", "relative_intensity": 61, "raman_active": true, "kinetic_energy": "Ga 55%, Se 45%"}, {"frequency_cm-1": 252, "symmetry": "B (⊥ b)", "relative_intensity": 30, "raman_active": true, "kinetic_energy": "S 58%, Zn 26%, Ga 16%", "motion": "stretches Zn–S"}, {"frequency_cm-1": 259, "symmetry": "B (⊥ b)", "relative_intensity": 33, "raman_active": true, "kinetic_energy": "Ga 61%, Se 38%"}, {"frequency_cm-1": 263, "symmetry": "A (∥ b)", "relative_intensity": 11, "raman_active": true, "kinetic_energy": "S 44%, Ga 35%"}, {"frequency_cm-1": 318, "symmetry": "B (⊥ b)", "relative_intensity": 100, "raman_active": true, "kinetic_energy": "S 68%, Ga 30%", "motion": "stretches Ga–S"}, {"frequency_cm-1": 322, "symmetry": "A (∥ b)", "relative_intensity": 48, "raman_active": true, "kinetic_energy": "S 89%", "motion": "stretches Ga–S and Zn–S"}, {"frequency_cm-1": 339, "symmetry": "B (⊥ b)", "relative_intensity": 60, "raman_active": true, "kinetic_energy": "S 78%, Ga 22%", "motion": "stretches Ga–S"}, {"frequency_cm-1": 343, "symmetry": "A (∥ b)", "relative_intensity": 47, "raman_active": true, "kinetic_energy": "S 87%", "motion": "stretches Ga–S"}]}, "structure": {"cell": {"a": 7.623, "b": 10.638, "c": 5.431, "beta": 134.11}, "sites": [["Zn", "2a", 0, 0, 0], ["Ga", "2a", 0, 0.4975, 0], ["Ga", "2b", 0, 0.7401, 0.5], ["Se", "4c", 0.2324, 0.3619, 0.4951], ["S", "4c", 0.2434, 0.6241, -0.0026]], "relaxed_in": "r²SCAN", "starting_structure": "a calculated one from the Open Quantum Materials Database"}, "ground_state": {"method": "r²SCAN", "program": "dft", "energy_above_hull_meV_per_atom": 6, "magnetic_order": "none"}, "notes_on_the_results": {"notes": ["The Born charges, as means over directions and each element's atoms, are 2.05 for Zn, 2.65 for Ga, −1.67 for Se and −2.00 for S. A line's dipole needn't follow from the mean Born charges, since their principal values run from −2.22 to −0.85 for Se and from −2.58 to −1.21 for S."]}, "run_times": {"this_property": ["r²SCAN DFPT Γ-point phonons, permittivity and Born charges with their ground state (7 atoms, 96 k-points, further k-points of its own for the field's response): 79 s on 16 vCPUs (Intel Xeon)."]}}